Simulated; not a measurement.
{"formula": "BaWO4", "space_group": "I4_1/a", "property": "an insulator's quasiparticle gap, as photoemission measures it", "method": {"name": "G₀W₀, starting from the crystal as relaxed in r²SCAN", "program": "dft", "settings": {"start": "r²SCAN"}, "as_run": ["G₀W₀ from r²SCAN, by the DFT code, on the structure that r²SCAN relaxed in the DFT code, with the screening's full dependence on frequency and without spin–orbit coupling or phonons."], "by_quantity": ["band gap, least direct gap: G₀W₀ from r²SCAN"], "in_general": "One step of many-body perturbation theory corrects a starting functional's band edges for screened exchange and correlation. Excitons, phonons and spin–orbit coupling, which usually lower absorption edges, are left out. Started from r²SCAN it averaged 0.1 eV above 24 simple solids' measured gaps, and started from HSE06 0.3, scattering by 0.2. From r²SCAN, shallow filled d levels left gaps too narrow, by 1.4 eV in CuCl and 0.5 in ZnO, probably partly because our basis is incomplete. The DFT code calculates the quasiparticle levels. Our own scripts extrapolate them in plane waves and k-points, interpolate the corrections onto the crystal's denser bands, and for heavy atoms may estimate spin–orbit coupling from its effect in r²SCAN."}, "notes": ["G₀W₀ from r²SCAN, by the DFT code, on the structure that r²SCAN relaxed in the DFT code, with the screening's full dependence on frequency and without spin–orbit coupling or phonons."], "values": {"band_gap_by_G₀W₀_from_r²SCAN_in_eV": 7.36, "least_direct_gap_by_G₀W₀_from_r²SCAN_in_eV": 7.42, "excess_of_the_least_direct_gap_over_the_band_gap_by_G₀W₀_from_r²SCAN_in_eV": 0.06}, "structure": {"origin_choice": 2, "cell": {"a": 5.644, "c": 12.687}, "sites": [["Ba", "4a", 0, 0.25, 0.125], ["W", "4b", 0, 0.25, 0.625], ["O", "16f", 0.125, 0.0196, 0.7036]], "relaxed_in": "r²SCAN", "starting_structure": "a calculated one from the Materials Project"}, "notes_on_the_results": {"notes": ["Band gap by G₀W₀: 7.36 eV, indirect, from Γ to the zone-boundary point k = (0, 0, 1). The least direct gap is 7.42 eV, at Γ. Here k is in the reciprocal axes of the conventional cell.", "In r²SCAN, G₀W₀'s two edge states lie 5.25 eV apart. With bare exact exchange in place of r²SCAN's exchange and correlation they would lie 15.2 eV apart, so screening takes back 7.9 eV. The quasiparticles' weights Z are 0.77 at the top and 0.82 at the bottom.", "Convergence: 32 k-points, with the screening and the empty bands cut off at 100 eV, give an unconverged 7.18 eV. Extrapolating the mesh, from 16 and 32 points, changes that by 0.00 eV. Extrapolating the basis, by runs with harder PAW files and cutoffs of up to 260 eV on a coarser mesh, and by a remainder that is fitted to higher cutoffs in small cells, changes it by +0.18 eV. The numerical error is about ±0.07 eV, mostly from the basis.", "Spin–orbit coupling narrows r²SCAN's gap by 0.05 eV, and with its effect on each edge G₀W₀ would give about 7.31 eV."], "on_the_method": {"caveats": ["The numerical error is about ±0.07 eV, mostly from the basis."], "uncertainty_of_the_calculation": {"band gap": "0.07 eV"}}}, "run_times": {"this_calculation": ["G₀W₀@r²SCAN quasiparticle energies with their ground state, 5 runs (12 atoms): from 90 s (4 k-points, 507 bands, 100 eV screening cutoff) to 14 min (4 k-points, 1,034 bands, 165 eV screening cutoff) on 4 vCPUs, summing to 29 min.", "G₀W₀@r²SCAN quasiparticle energies with their ground state (12 atoms, 4 k-points, 1,986 bands, 260 eV screening cutoff): 5.5 min on 16 vCPUs (AMD EPYC).", "r²SCAN+SOC single point with band energies (12 atoms, 4×4×4 k-mesh, with a search for the band edges over many further k-points): 2.1 min on 16 vCPUs (Intel Xeon).", "r²SCAN single point with band energies (12 atoms, 4×4×4 k-mesh, bands at 1 k-point): 11 s on 4 vCPUs (Intel Xeon).", "Together these used 4.0 vCPU-hours."]}}